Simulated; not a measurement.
{"material": "I4/mmm ZrAl₃(001) on P4/mmm NbIr(110)", "family": "joints between two conductors", "design": {"substrate": "NbIr", "film": "ZrAl3", "fit": 1}, "method": "One abrupt interface between two stoichiometric slabs in vacuum, at 0 K, with the film strained to the substrate. Indices are on the axes of each space group's standard setting. Each crystal was relaxed beforehand in r²SCAN+rVV10 in VASP. The learned potential PET-MAD ranked its faces and endings, and with D3 chose the arrangement, and but for magnetic metals and some other magnets set the film's thinning and inner displacements and each slab's far face, which DFT holds as they are. r²SCAN+rVV10 in our DFT code (PAW, 480 eV, dipole correction) relaxed up to 6 Å on each side of the interface, and the same atoms of each slab alone, for up to three pairs of endings. The values are those of the pair with the highest work of separation less the cost of its two cuts, which is the potential's less what the bare slabs gain in DFT.", "check_against_measurements": {"summary": "The works were compared with published values for 30 pairs. The 6 pairs of solid elements, whose values rest on estimated surface energies, were 0.27 J/m² off (root mean square), but the 24 of a metal on a carbide, nitride or boride, mostly measured as liquid drops and then raised by 28% (the median by which the solid metals' calculated surface energies exceed their liquids' measured surface tensions), were 1.3 J/m² too high on average, and their differences hardly beat predicting none (1.15 against 1.26 J/m²). The work functions of 41 faces, nearly all of elements, were 0.31 eV off, and 0.11 eV too low on average. Works between other compounds, and the distance, are unchecked. About a fifth of the library was added after this comparison: most of its magnets, ordered alloys and semimetals, every crystal of over 24 atoms, and those with Pr, Nd or a noble gas.", "properties": {"work of separation": {"bar": "missed, with an error in a change of 1.18 J/m², against a bar of 0.45 and 1.44 for predicting no change", "least_change_taken_as_resolved": "1.45 J/m²"}, "contact potential": {"bar": "missed, with an error in a change of 0.41 eV, against a bar of 0.30 and 0.82 for predicting no change", "least_change_taken_as_resolved": "0.45 eV"}}}, "warnings": ["Nothing tests how far the two crystals would react in time, or whether this interface could be grown. Other faces, endings or oxygen contents can give very different values."], "substrate": {"formula": "NbIr", "space_group": "P4/mmm", "lattice_lengths_A": [2.853, 2.853, 3.857], "face": "(110)", "cells_in_the_ending": 1, "outer_planes_before_relaxing": "NbIr, NbIr at 2.0 Å", "on_the_relaxed_bare_face": "each element's outermost atom lies at a depth of 0.0 Å for Nb and 0.1 Å for Ir", "bare_work_function_eV": 4.67}, "film": {"formula": "ZrAl3", "space_group": "I4/mmm", "lattice_lengths_A": [3.994, 3.994, 17.179], "face": "(001)", "cells_in_the_ending": 1, "outer_planes_before_relaxing": "Al₂, ZrAl at 2.2 Å", "on_the_relaxed_bare_face": "each element's outermost atom lies at a depth of 0.0 Å for Al and 2.2 Å for Zr", "note": "The lattice lengths are the unstrained crystal's, and the bare levels the strained film's.", "bare_work_function_eV": 4.22}, "fit": "1 cell of ZrAl₃(001) on 1 of NbIr(110), with [100] along [001], in 15.6 Å² and 28 atoms; the film is strained by +1.0% and −3.4% in the plane and +0.9% along its normal", "values": {"work_of_separation_J_per_m2": 5.71, "shortest_distance_across_A": 2.63, "contact_potential_eV": -0.45}, "standard_errors": {}, "definitions": {"work_of_separation_J_per_m2": "The energy to part the interface into two relaxed slabs, with the film still strained.", "shortest_distance_across_A": "The shortest distance between an atom of the substrate and one of the film.", "contact_potential_eV": "The film's work function less the substrate's, on the bare faces that join."}, "search": ["the learned potential PET-MAD, with D3's dispersion, relaxed 32 placings of 2 pairs of endings, and has a work of separation of 5.74 J/m² for this one", "NbIr ends, before relaxing and in one cell of its face, in NbIr, NbIr at 2.0 Å", "ZrAl₃ ends, before relaxing and in one cell of its face, in Al₂, ZrAl at 2.2 Å", "NbIr's (110) is (100) on the fcc-like axes that are often used for it"], "other_endings": ["in the same DFT with ZrAl₃ ending in ZrAl, Al₂ at 2.2 Å, which ranks 0.84 J/m² behind: contact potential −0.43 eV and work of separation 4.85 J/m², with a bare work function of 4.23 eV for ZrAl₃ and Al–Ir nearest across (its joined cell's furthest atom, of Al, moved 0.23 Å)"], "bonding": "shortest distance across 2.63 Å (Al–Ir, the film's atom first); contacts within 1.17 times their covalent radii and 0.7 Å of both atoms' shortest: Al–Ir 25.7 per nm² at 2.63–2.71 Å, Al–Nb 25.7 per nm² at 2.76–2.80 Å", "structure": {"cell_A": [[3.857, 0.0, 0.0], [0.0, 4.035, 0.0], [0.0, 0.0, 40.32]], "symbols": "Nb Ir Nb Ir Nb Ir Nb Ir Nb Ir Nb Ir Al Zr Al Al Zr Al Al Al Al Zr Al Al Zr Al Al Al", "substrate_atoms": 12, "positions_from_the_learned_potential_A": [[0.0, 2.02, 6.66], [1.93, 0.0, 6.76], [0.0, 0.0, 8.7], [1.93, 2.02, 8.69], [3.85, 2.02, 10.72], [1.93, 0.0, 10.73], [0.0, 0.0, 12.77], [1.93, 2.02, 12.75], [3.85, 2.03, 14.73], [1.92, 0.01, 14.83], [3.85, 0.01, 16.73], [1.93, 2.03, 16.88], [0.0, 0.01, 33.66], [1.93, 2.02, 33.51], [1.94, 0.01, 31.54], [0.01, 2.03, 31.53], [1.94, 2.02, 29.51], [0.01, 0.01, 29.35], [1.94, 0.01, 27.24], [0.01, 2.03, 27.23], [1.93, 2.03, 25.07], [0.01, 0.01, 24.97], [0.0, 2.03, 22.92], [1.93, 0.01, 22.92], [0.0, 0.01, 20.83], [1.93, 2.03, 20.84], [3.86, 2.03, 18.63], [1.93, 0.01, 18.67]], "relaxed_positions_A": [[0.0, 2.02, 6.66], [1.93, 0.0, 6.76], [0.0, 0.0, 8.7], [1.93, 2.02, 8.69], [3.85, 2.02, 10.72], [1.93, 0.0, 10.73], [-0.0, 0.0, 12.78], [1.93, 2.02, 12.75], [3.86, 2.02, 14.72], [1.93, 0.0, 14.82], [3.86, 0.01, 16.69], [1.93, 2.02, 16.85], [-0.0, 0.01, 33.68], [1.93, 2.02, 33.53], [1.93, 0.01, 31.56], [0.0, 2.02, 31.56], [1.93, 2.02, 29.53], [0.0, 0.0, 29.37], [1.93, 0.0, 27.26], [0.0, 2.03, 27.25], [1.93, 2.02, 25.09], [0.0, 0.01, 24.99], [-0.0, 2.02, 22.93], [1.93, 0.01, 22.93], [-0.0, 0.01, 20.83], [1.93, 2.02, 20.81], [3.86, 2.02, 18.64], [1.93, 0.01, 18.67]], "largest_force_eV_per_A": 0.045}, "run_times": ["structure search with the learned potential PET-MAD and D3 (28 atoms): 76 s on 16 vCPUs (AMD EPYC).", "r²SCAN+rVV10 relaxation of a slab in our DFT code, 5 runs (12 to 28 atoms): 19 to 54 s each on 16 vCPUs (AMD EPYC, Intel Xeon).", "r²SCAN+rVV10 single point of a slab in our DFT code, 5 runs (12 to 28 atoms): 12 to 46 s each on 16 vCPUs (AMD EPYC, Intel Xeon)."]}